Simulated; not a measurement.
{"material": "amorphous Hf₀.₇Y₀.₃O₁.₁₃N₀.₄₈ on monolayer WSe₂", "family": "amorphous insulators on monolayer channels", "design": {"channel": "WSe2", "host": "Hf", "guest": "Y", "share": 0.3, "nitrogen": 0.3}, "what": "one cell of amorphous Hf₀.₇Y₀.₃O₁.₁₃N₀.₄₈", "formula": "Hf28Y12N20O44", "method": "Quenched from the melt with the learned potential PET-MAD, which also gave the vibrations, and relaxed with its cell in r²SCAN (our DFT code). The gap with vibrations is from one snapshot, so its difference from the gap at rest is noisy. A gap is at Γ. It passes over one filled level for every 20 anions, and up to as many empty ones that are spread over fewer than ten atoms. The optical permittivity is from r²SCAN in VASP.", "check_against_measurements": {"summary": "This method failed its check, against 20 barriers for holes by photoemission on MoS₂ and WS₂ of one or more layers. A change of insulator was 1.31 eV off (root mean square), where 0.5 was allowed and predicting no change gives 1.28. The values were 1.0 eV off, and the worst, one each of TiO₂ and ZnO, 2.5 eV. Three changes of channel on silica were 0.95 eV off, against 0.57. Six conduction edges by internal photoemission were from 0.4 eV too low to 1.4 eV too high. These figures are from before hydrogen was tethered to the anions in the melt. The channel's gap, which the barrier for electrons subtracts, is unchecked, as are the density, the permittivity and the bonds.", "properties": {}}, "caveats": ["By our own rule, a cell is partly crystallised if its cations' strongest Bragg peak is over half a perfect crystal's. Glassy ones have 0.15 to 0.4 of it, and some lie between.", "The hybrid's gaps of these glasses can miss those of real films by about 2 eV either way. Silica's is 9.9 eV against a measured 8.9 (Afanas'ev and Stesmans, 2000)."], "quench_ps": 13.8, "partly_crystallised": false, "density_g_cm3": 8.289, "optical_permittivity_zz": 5.018, "gap_ev": {"r2scan": 3.23, "hse06": 4.029, "dielectric_dependent_pbe0": 4.373, "dielectric_dependent_pbe0_with_vibrations": 3.946}, "cations": {"Hf": {"anions_around": 6.071, "median_bond_angstrom": 2.129}, "Y": {"anions_around": 6.333, "median_bond_angstrom": 2.333}}, "largest_force_left_ev_angstrom": 0.037, "structure_from_learned_potential": {"lattice_angstrom": [[11.232, 0.0, 0.0], [0.0, 11.232, 0.0], [0.0, 0.0, 11.232]], "sites_fractional": [["O", 0.4933, 0.9879, 0.3099], ["Hf", 0.7908, 0.5239, 0.253], ["Hf", 0.546, 0.1781, 0.6031], ["Hf", 0.9948, 0.572, 0.4301], ["O", 0.0733, 0.0108, 0.9565], ["O", 0.7647, 0.5774, 0.0871], ["O", 0.2372, 0.0094, 0.3709], ["Hf", 0.6305, 0.9067, 0.1998], ["Hf", 0.1977, 0.5749, 0.6226], ["Y", 0.9702, 0.1653, 0.022], ["O", 0.8041, 0.925, 0.284], ["N", 0.7483, 0.8402, 0.0669], ["Hf", 0.2877, 0.2677, 0.7614], ["Hf", 0.3665, 0.721, 0.0367], ["O", 0.1651, 0.9562, 0.6269], ["O", 0.0194, 0.9137, 0.1946], ["O", 0.2537, 0.0931, 0.8294], ["O", 0.6619, 0.5469, 0.375], ["Hf", 0.5394, 0.9276, 0.4761], ["O", 0.2785, 0.0095, 0.1292], ["Hf", 0.7515, 0.4217, 0.9819], ["Hf", 0.8011, 0.8101, 0.4263], ["O", 0.5458, 0.3474, 0.5129], ["O", 0.3675, 0.5469, 0.0761], ["N", 0.0373, 0.5971, 0.7302], ["Y", 0.6343, 0.0611, 0.9149], ["O", 0.0007, 0.77, 0.0133], ["Y", 0.3769, 0.8633, 0.7668], ["O", 0.4701, 0.7116, 0.8743], ["Hf", 0.3523, 0.0913, 0.9777], ["N", 0.0571, 0.1836, 0.2033], ["O", 0.3746, 0.5297, 0.5798], ["Hf", 0.2707, 0.0839, 0.5397], ["N", 0.8349, 0.076, 0.9109], ["O", 0.6718, 0.8791, 0.8202], ["N", 0.3715, 0.2481, 0.6087], ["N", 0.8807, 0.6826, 0.3123], ["Hf", 0.1127, 0.7021, 0.8679], ["O", 0.3834, 0.4137, 0.8278], ["O", 0.6649, 0.2741, 0.923], ["N", 0.8952, 0.4683, 0.5371], ["Y", 0.818, 0.2279, 0.7799], ["Hf", 0.0274, 0.8266, 0.602], ["O", 0.5989, 0.5027, 0.9128], ["Y", 0.1529, 0.5502, 0.1558], ["N", 0.8599, 0.4329, 0.8356], ["Hf", 0.8153, 0.0979, 0.5283], ["O", 0.1498, 0.4741, 0.4727], ["O", 0.4293, 0.5233, 0.3544], ["Hf", 0.3495, 0.8713, 0.2682], ["O", 0.4512, 0.1963, 0.8501], ["N", 0.2361, 0.7542, 0.1756], ["Y", 0.2551, 0.2013, 0.2356], ["N", 0.1183, 0.5444, 0.964], ["O", 0.1123, 0.6998, 0.5087], ["N", 0.6583, 0.5689, 0.6228], ["O", 0.7111, 0.9231, 0.5608], ["N", 0.3817, 0.2517, 0.0729], ["N", 0.861, 0.7327, 0.5889], ["Hf", 0.692, 0.7756, 0.6772], ["N", 0.979, 0.4706, 0.2754], ["N", 0.4876, 0.8034, 0.1403], ["O", 0.4584, 0.966, 0.9221], ["O", 0.9224, 0.0946, 0.6699], ["O", 0.4324, 0.2807, 0.3198], ["Hf", 0.4197, 0.4322, 0.1999], ["Hf", 0.4929, 0.3392, 0.9521], ["Hf", 0.0481, 0.4305, 0.8439], ["Y", 0.6451, 0.7035, 0.9683], ["N", 0.2455, 0.8161, 0.9308], ["O", 0.2214, 0.2427, 0.4341], ["Hf", 0.5239, 0.6507, 0.4534], ["Y", 0.0589, 0.3071, 0.5394], ["O", 0.6529, 0.1209, 0.7274], ["Hf", 0.0748, 0.0665, 0.7778], ["O", 0.7537, 0.2626, 0.588], ["Hf", 0.1488, 0.8887, 0.0682], ["O", 0.3995, 0.7893, 0.4173], ["N", 0.0458, 0.2445, 0.8531], ["O", 0.8505, 0.3206, 0.1028], ["Hf", 0.9314, 0.2952, 0.2701], ["Y", 0.039, 0.0339, 0.339], ["O", 0.1532, 0.1779, 0.649], ["Hf", 0.3645, 0.3724, 0.4684], ["N", 0.6289, 0.784, 0.3806], ["O", 0.2614, 0.7002, 0.7298], ["O", 0.6283, 0.0721, 0.1287], ["O", 0.2454, 0.401, 0.2295], ["O", 0.754, 0.3467, 0.3246], ["O", 0.7801, 0.6868, 0.8194], ["Y", 0.6058, 0.2135, 0.2589], ["O", 0.0195, 0.8601, 0.7778], ["O", 0.5836, 0.3819, 0.1305], ["O", 0.5182, 0.7681, 0.6189], ["Hf", 0.7096, 0.4256, 0.5081], ["Hf", 0.8905, 0.7973, 0.1651], ["Hf", 0.8581, 0.5699, 0.6973], ["N", 0.9328, 0.1858, 0.4235], ["N", 0.4331, 0.0165, 0.5946], ["O", 0.6326, 0.1078, 0.4532], ["Y", 0.863, 0.8865, 0.8967], ["O", 0.9421, 0.9347, 0.4838], ["O", 0.1725, 0.4074, 0.7031], ["Y", 0.4858, 0.5599, 0.7467]]}, "structure_after_r2scan": {"lattice_angstrom": [[11.089, -0.237, -0.08], [-0.237, 10.941, 0.096], [-0.08, 0.096, 11.646]], "sites_fractional": [["O", 0.4905, 0.9904, 0.2917], ["Hf", 0.7567, 0.5042, 0.2569], ["Hf", 0.5427, 0.173, 0.602], ["Hf", 0.9924, 0.5671, 0.4233], ["O", 0.1153, 0.0322, 0.9697], ["O", 0.7924, 0.5873, 0.0952], ["O", 0.2183, 0.0231, 0.379], ["Hf", 0.6409, 0.9038, 0.2004], ["Hf", 0.2005, 0.5934, 0.6127], ["Y", 0.9933, 0.1879, 0.0129], ["O", 0.8172, 0.9115, 0.2824], ["N", 0.7515, 0.8451, 0.0688], ["Hf", 0.2853, 0.276, 0.7601], ["Hf", 0.3585, 0.6974, 0.0214], ["O", 0.1424, 0.9637, 0.6197], ["O", 0.0326, 0.8663, 0.2052], ["O", 0.2661, 0.0636, 0.802], ["O", 0.6591, 0.5478, 0.3997], ["Hf", 0.5333, 0.9364, 0.4575], ["O", 0.2826, 0.9948, 0.1419], ["Hf", 0.7687, 0.4293, 0.9842], ["Hf", 0.7942, 0.7952, 0.4232], ["O", 0.5454, 0.3343, 0.494], ["O", 0.4036, 0.519, 0.0497], ["N", 0.0403, 0.6114, 0.7224], ["Y", 0.6358, 0.0745, 0.9417], ["O", 0.9968, 0.7707, 0.0041], ["Y", 0.3747, 0.8874, 0.7817], ["O", 0.4688, 0.715, 0.8682], ["Hf", 0.3266, 0.0966, 0.9793], ["N", 0.0485, 0.1675, 0.1996], ["O", 0.3834, 0.5423, 0.5721], ["Hf", 0.261, 0.0845, 0.5403], ["N", 0.8546, 0.0927, 0.9047], ["O", 0.6709, 0.8985, 0.8287], ["N", 0.3754, 0.2472, 0.6117], ["N", 0.8644, 0.6684, 0.3189], ["Hf", 0.1122, 0.7178, 0.8592], ["O", 0.385, 0.4301, 0.8218], ["O", 0.6561, 0.2843, 0.9446], ["N", 0.9009, 0.4653, 0.5409], ["Y", 0.7962, 0.2356, 0.7719], ["Hf", 0.0186, 0.8199, 0.6104], ["O", 0.6129, 0.5108, 0.9229], ["Y", 0.1302, 0.5381, 0.1476], ["N", 0.8808, 0.4244, 0.846], ["Hf", 0.8231, 0.0909, 0.5254], ["O", 0.153, 0.4857, 0.4692], ["O", 0.416, 0.5234, 0.3477], ["Hf", 0.3621, 0.8503, 0.2422], ["O", 0.4173, 0.2168, 0.8713], ["N", 0.2408, 0.7279, 0.1599], ["Y", 0.25, 0.1869, 0.2467], ["N", 0.1398, 0.5583, 0.9532], ["O", 0.0991, 0.7095, 0.5032], ["N", 0.6777, 0.4921, 0.6634], ["O", 0.7012, 0.9319, 0.5597], ["N", 0.3983, 0.2481, 0.0908], ["N", 0.8403, 0.7328, 0.5975], ["Hf", 0.6935, 0.8027, 0.6851], ["N", 0.9759, 0.464, 0.2758], ["N", 0.49, 0.79, 0.1272], ["O", 0.4534, 0.9881, 0.9427], ["O", 0.9226, 0.1178, 0.6688], ["O", 0.4181, 0.2806, 0.3226], ["Hf", 0.4149, 0.4251, 0.2005], ["Hf", 0.483, 0.3608, 0.9602], ["Hf", 0.0706, 0.4414, 0.8348], ["Y", 0.6374, 0.7064, 0.9717], ["N", 0.2494, 0.821, 0.9336], ["O", 0.2194, 0.2516, 0.4386], ["Hf", 0.5052, 0.6502, 0.4439], ["Y", 0.0569, 0.3093, 0.5351], ["O", 0.6168, 0.1425, 0.7542], ["Hf", 0.0809, 0.0705, 0.7749], ["O", 0.7404, 0.2398, 0.5869], ["Hf", 0.1473, 0.8797, 0.0715], ["O", 0.3911, 0.7869, 0.4067], ["N", 0.1145, 0.2582, 0.8632], ["O", 0.8604, 0.3229, 0.0976], ["Hf", 0.9275, 0.2852, 0.2649], ["Y", 0.0215, 0.0111, 0.3306], ["O", 0.1505, 0.1861, 0.649], ["Hf", 0.3655, 0.3712, 0.4718], ["N", 0.6205, 0.7936, 0.3705], ["O", 0.2492, 0.7358, 0.7151], ["O", 0.6512, 0.0763, 0.1401], ["O", 0.235, 0.3971, 0.207], ["O", 0.7528, 0.3304, 0.3252], ["O", 0.7707, 0.6924, 0.8176], ["Y", 0.5907, 0.2042, 0.268], ["O", 0.0125, 0.8758, 0.7829], ["O", 0.6032, 0.4192, 0.1711], ["O", 0.5448, 0.7307, 0.6117], ["Hf", 0.7138, 0.4115, 0.5171], ["Hf", 0.8842, 0.7663, 0.1605], ["Hf", 0.8484, 0.5668, 0.703], ["N", 0.936, 0.1805, 0.4187], ["N", 0.4293, 0.0074, 0.5828], ["O", 0.629, 0.1039, 0.4409], ["Y", 0.8602, 0.8945, 0.904], ["O", 0.9309, 0.9278, 0.4894], ["O", 0.1785, 0.4225, 0.6897], ["Y", 0.5063, 0.5594, 0.7388]]}, "run_times": ["r²SCAN and HSE06 on the channel in our DFT code, 2 runs (3 to 12 atoms): 24 to 45 s each on 16 vCPUs (AMD EPYC, Intel Xeon).", "melt, quench and vibrations of the glass with PET-MAD, 6 runs (104 atoms): 1,529 to 2,790 s each on 4 vCPUs (AMD EPYC).", "r²SCAN relaxation of the glass in our DFT code, 6 runs (104 atoms): 143 to 904 s each on 16 vCPUs (AMD EPYC, Intel Xeon).", "levels of the glass in our DFT code, once with HSE06 and twice with dielectric-dependent PBE0, 6 runs (104 atoms): 432 to 828 s each on 16 vCPUs (AMD EPYC, Intel Xeon).", "melt and quench of the film with PET-MAD, 16 runs (134 atoms): 1,832 to 3,941 s each on 4 vCPUs (AMD EPYC).", "relaxation of the sheet on the film with PET-MAD and D3, 16 runs (170 atoms): 437 to 946 s each on 4 vCPUs (AMD EPYC).", "r²SCAN+rVV10 relaxation of the stack in our DFT code, 16 runs (170 atoms): 100 to 447 s each on 16 vCPUs (AMD EPYC, Intel Xeon)."]}